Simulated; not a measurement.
{"formula": "Bi2ZnSe4", "space_group": "C2/m", "property": "relaxed structure and formation energy", "method": {"name": "r²SCAN+rVV10", "program": "dft"}, "notes": ["A learned potential took the relaxation's first steps, and DFT finished it. No distortion of lower symmetry was looked for, except any that an order of spins or orbitals brings, so the crystal may be unstable against one.", "The values with spin–orbit coupling rest on a further run, with no atom moved. All the others leave it out. In our tests on four compounds of Pb, formation energies lay 0.12 eV per atom below measured enthalpies on average without the coupling, and 0.03 below with it.", "The hull is built from a list of measured and predicted phases of these elements, in the same method. Most of those were relaxed by a learned potential and then loosely by DFT, which in a few left the potential's cell as it was.", "Without spin–orbit coupling, which lowers free atoms of Tl, Pb, Bi and Po, the cohesive energy is too high.", "A label such as Bi1 counts that element's sites, in the structure's order.", "Our list of phases has no other structure of this formula, so none was compared.", "Without spin–orbit coupling, the gap in r²SCAN+rVV10 of a compound of Pb, Bi or Po can be far wider than the real one, as it is in PbTe and Bi₂Te₃.", "With spin–orbit coupling a gap in r²SCAN+rVV10 is usually too narrow, so it needn't be nearer the real one than the gap without."], "structure": {"cell": {"a": 13.294, "b": 4.125, "c": 14.887, "beta": 116.45}, "sites": [["Bi", "4i", 0.2222, 0, 0.3731], ["Bi", "4i", 0.3516, 0, 0.1385], ["Zn", "2a", 0, 0, 0], ["Zn", "2c", 0, 0, 0.5], ["Se", "4i", 0.014, 0, 0.1675], ["Se", "4i", 0.156, 0, 0.6712], ["Se", "4i", 0.335, 0, 0.9488], ["Se", "4i", 0.4005, 0, 0.5651]], "relaxed_in": "r²SCAN+rVV10", "before_relaxation": {"source": "a calculated one from the Open Quantum Materials Database", "space_group": "C2/m", "cell": {"a": 13.762, "b": 4.194, "c": 14.88, "beta": 116.99}, "sites": [["Bi", "4i", 0.2254, 0, 0.3735], ["Bi", "4i", 0.3513, 0, 0.136], ["Zn", "2a", 0, 0, 0], ["Zn", "2c", 0, 0, 0.5], ["Se", "4i", 0.0112, 0, 0.1663], ["Se", "4i", 0.1506, 0, 0.6684], ["Se", "4i", 0.3293, 0, 0.9429], ["Se", "4i", 0.3943, 0, 0.5693]]}}, "values": {"formation_energy_eV_per_atom": -0.489, "energy_above_hull_meV_per_atom": 61, "cohesive_energy_eV_per_atom": 3.0, "band_gap_eV": 1.18, "gap_is_direct": false, "least_direct_gap_eV": 1.29, "density_g_per_cm3": 7.26, "volume_Å3_per_atom": 26.1, "magnetic_order": "none", "formation_energy_with_spin_orbit_eV_per_atom": -0.414, "band_gap_with_spin_orbit_eV": 0.8, "least_direct_gap_with_spin_orbit_eV": 0.89, "dimensions_of_bonding": 3, "is_polar": false, "nearest_neighbours_Å": {"Zn–Se": 2.42, "Bi–Se": 2.73}, "neighbours": {"Bi1": "6 Se at 2.78 to 3.08 Å [BiSe₆ octahedron, uneven bonds, angles 86 to 97°]", "Bi2": "7 Se (5 at 2.73 to 3.04 and 2 at 3.54 Å) [1 more Se at 4.17 Å]", "Zn1 and Zn2": "6 Se (2 at 2.42 to 2.47 and 4 at 2.84 to 2.86 Å, the nearest two 180° apart) [ZnSe₆ octahedron, uneven bonds, angles 87 to 93°]", "Se1": "1 Zn at 2.42 Å and 3 Bi (2 at 2.88 and 1 at 3.08 Å)", "Se2": "1 Zn at 2.47 Å and 4 Bi (2 at 2.87 and 2 at 3.54 Å)", "Se3 and Se4": "3 Bi at 2.73 to 3.04 Å and 2 Zn at 2.84 to 2.86 Å"}, "shortest_distances_of_other_pairs_Å": {"Bi–Zn": 3.9}, "lowest_mixture_of_other_formulas": [{"formula": "Bi2Se3", "space_group": "R-3m", "share_of_atoms": 0.714, "formation_energy_eV_per_atom": -0.439, "structure_is_from": "the Materials Project"}, {"formula": "ZnSe", "space_group": "F-43m", "share_of_atoms": 0.286, "formation_energy_eV_per_atom": -0.828, "structure_is_from": "the Materials Project"}], "energy_above_that_mixture_meV_per_atom": 61}, "notes_on_the_results": {"notes": ["Through its 6 Se, Bi1 shares edges with 5 Bi and 3 Zn, and corners with 4 Bi (Bi–Se–Bi 116 to 145°) and 3 Zn. Through its 7 Se, Bi2 shares faces with 2 Bi, edges with 3 Bi and 3 Zn, and corners with 4 Bi and 4 Zn. Through its 6 Se, Zn1 shares edges with 6 Bi and 2 Zn, and corners with 6 Bi. Through its 6 Se, Zn2 shares edges with 6 Bi and 2 Zn, and corners with 8 Bi.", "The formation energy is relative to rhombohedral Bi, hcp Zn and trigonal Se.", "No moments survive from a start with parallel spins.", "The band gap is indirect, from a point near k = (0, 0.31, 0) to a point near k = (0.78, 0, 0.04). The least direct gap lies at a point near k = (0.74, 0, −0.02). Here k is in the reciprocal axes of the conventional cell."], "on_the_method": {"known_error": "On compounds with a large volume per atom in our tests, it missed measured formation enthalpies by 0.06 eV per atom and volumes by 1.7% on average. Its competing phases and elements may have used any of our builds. Put on one zero, their energies agreed within 0.13 meV per atom in nine of ten, but about one magnetic run in fifty ended in another state."}}, "run_times": {"relaxation_and_ground_state": ["The learned potential PET-MAD, first guess at the structure, which DFT may not use (14 atoms): 12 s on 4 vCPUs (AMD EPYC).", "r²SCAN+rVV10 single point, 2 runs (14 atoms): 11 s (135 k-points) and 12 s (36 k-points, spin-polarised) on 16 vCPUs (AMD EPYC).", "r²SCAN+rVV10 single point (14 atoms, 25 k-points): 14 s on 4 vCPUs (AMD EPYC).", "r²SCAN+rVV10 relaxation (14 atoms, 36 k-points, 8 steps): 17 s on 16 vCPUs (AMD EPYC).", "r²SCAN+rVV10 single point with band energies, 3 runs (14 atoms, 36 k-points): from 7 s (bands at 19 k-points) to 24 s (bands at 75 k-points) on 16 vCPUs, summing to 42 s.", "r²SCAN+rVV10+SOC single point with band energies, 2 runs (14 atoms, 25 k-points): 12 s (with a search for the band edges over many further k-points) and 19 s (bands at 15 k-points) on 16 vCPUs (AMD EPYC).", "Together these used 32 vCPU-minutes."]}}